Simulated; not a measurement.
{"formula": "NbWMo", "space_group": "I4mm", "property": "plasma frequency and Fermi velocity", "method": {"name": "r²SCAN", "program": "The DFT code and BoltzTraP2 26.3.1", "known_error": "In our tests on 28 metals, its plasma frequencies missed the measured ones by 13% in the median and were mostly too high, most of all in the magnets Fe and FeSn, at 1.7 and 2.6 times the measured."}, "notes": ["BoltzTraP2 interpolated the bands from 330 irreducible k-points. The sums over the Fermi surface are at 300 K, without spin–orbit coupling. The plasma frequency is Drude's, unscreened. All electrons are taken to have one mean free path λ, which isn't calculated. Correlations that make electrons heavier are left out."], "values": {"plasma_frequency_eV": 6.99, "rms_fermi_velocity_1e5_m_per_s": 9.13, "resistivity_times_mean_free_path_1e-16_ohm_m2": 9.52, "lowest_plasma_frequency_eV": 6.36, "highest_plasma_frequency_eV": 7.28, "resistivity_times_mean_free_path_along_best_axis_1e-16_ohm_m2": 8.73, "resistivity_times_mean_free_path_along_worst_axis_1e-16_ohm_m2": 11.6}, "structure": {"cell": {"a": 3.196, "c": 9.654}, "sites": [["Nb", "2a", 0, 0, 0], ["W", "2a", 0, 0, 0.328], ["Mo", "2a", 0, 0, 0.6692]], "relaxed_in": "r²SCAN", "starting_structure": "a calculated one from the Alexandria database"}, "ground_state": {"method": "r²SCAN", "program": "dft", "energy_above_hull_meV_per_atom": 14, "magnetic_order": "none"}, "notes_on_the_results": {"notes": ["The plasma frequency is 7.28 eV in the ab plane and 6.36 along c, with a root mean square of 6.99. On their own k-mesh, these sums have 0.37 states per eV and atom at the Fermi level.", "The resistivity times λ is 8.73 × 10⁻¹⁶ Ω m² in the ab plane and 11.6 along c, with a harmonic mean of 9.52."]}, "run_times": {"this_property": ["r²SCAN single point with band energies, 3 runs (3 atoms, 864 k-points): from 8 s (bands at 153 k-points) to 12 s (bands at 330 k-points) on 4 vCPUs (AMD EPYC), summing to 29 s.", "BoltzTraP2, band interpolation and Boltzmann transport, 2 runs (3 atoms, 5 bands): 10 s (153 irreducible k-points) and 13 s (330 irreducible k-points) on 4 vCPUs (AMD EPYC).", "Together these used 3.5 vCPU-minutes."]}}